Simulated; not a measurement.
{"title": "HCl splitting its H–Cl bond, from starts over AlCl and O, on bare amorphous Al₂O₃ (after 1 HCl)", "sort": "a cation's further halogenation", "process": "chemical etching, by neutral molecules or atoms in a vacuum, with no ions, light or solvent", "equation": "*AlCl + HCl(g) → *AlCl–Cl + H (on 1 O)", "notation": "A star marks an atom that is bound to the rest of the solid, a dot a dangling bond, and (g) one molecule or atom in the gas. A cation is written with every halogen that touches it, shared ones included, and without its other anions, so that isn't its valence.", "surface": "bare amorphous Al₂O₃. The surface had already been through *Al + *O + HCl(g) → *Al–Cl + *O–H. Each earlier step gave the lowest such product that a search found, whatever its barrier.", "molecules": ["HCl, hydrogen chloride"], "series": [{"series": "A molecule parts over two of the surface's atoms (the etchant: HCl; the proton's relay: none; the earlier steps: 1 × HCl on one cation; the atoms to which its halves are drawn: a cation and O)", "what_changes": "the surface and its site", "here": "bare amorphous Al₂O₃; Al and O"}, {"series": "A molecule parts over two of the surface's atoms (the etchant: HCl; the proton's relay: none; the surface: bare amorphous Al₂O₃; the atoms to which its halves are drawn: Al and O; the earlier steps' gas: HCl)", "what_changes": "the number of earlier steps on that atom", "here": "1"}, {"series": "A molecule parts over two of the surface's atoms (the etchant: HX; the proton's relay: none; the surface: bare amorphous Al₂O₃; the earlier steps: 1 × HX on one Al; the atoms to which its halves are drawn: Al and O)", "what_changes": "the halogen X", "here": "Cl"}], "method": {"slab": "The slab was cut from a glass that the learned potential PET-MAD-S 1.6 quenched from the melt, and that r²SCAN+rVV10 relaxed to zero stress. Its lower part is held, and carries three split water molecules. That potential placed the water, and annealed the slab, and r²SCAN+rVV10 then chose among several forms. For this record DFT relaxed all but the 52 held atoms of the slab's 101 (Al₃₆H₇O₅₇Cl), in a periodic cell of 10.36 by 10.70 Å at 90° (1.11 nm²) that is 27.5 Å high. The cell's sides and the held atoms' places were set beforehand, with our DFT code, another plane-wave PAW code.", "dft": "Plane-wave PAW DFT in VASP 6.6.1, with a cutoff of 500 eV, the Γ point alone, Gaussian smearing of 0.01 eV and a dipole correction. Each gas is one molecule in a box, at the same cutoff. The PAW datasets are VASP's Al, Cl_h, H_GW and O_GW_new, whose projectors are applied in real space on slabs. Structures were converged on r²SCAN+rVV10's own forces, to 0.03 eV/Å unless a doubt says otherwise, by our optimiser, in which a learned potential only chooses the next point. Each energy is then a single point from a fresh start, with its total moment held at a whole number. Where a closed shell on a slab had orbitals that polarise easily, or a narrow gap, a start with opposed moments was tried too, and a triplet if that won, if the gap was narrow or, in r²SCAN+rVV10, if one atom had filled and empty levels close together. A molecule with a small gap was tried at other total moments. Other methods began from r²SCAN+rVV10's moments, and on a slab kept an open shell's total. The lowest state is given, and that search can miss a lower one. The values in HSE06-D3(BJ), rev-vdW-DF2 and RPBE are such single points on r²SCAN+rVV10's structures, and not those methods' own minima or saddles. RPBE has no dispersion term, so can put a state that dispersion binds, as it does a large adsorbed molecule, far too high. Short launches in RPBE start each run, seed its spins, and print the charges of r²SCAN+rVV10's orbitals, which they then hold still. Their energies and forces, of which VASP can warn, aren't used. HSE06's exact exchange is on VASP's coarser grid (PRECFOCK = Fast), which by an estimate puts about 1% of such cases off by 0.02 to 0.05 eV, or over 10% of a small value.", "search": "Paths were searched with the potential PET-MAD (PET-MAD-S 1.6, learned from r²SCAN without spin), with D3(BJ) added. From 3 choices of reacting atoms it relaxed 98 poses with the bonds half made, tried to climb from 8 of them to saddles, and drove the bonds from 26 other starts, and found 12 paths, repeats included. The choices were of these sorts: over two bonded atoms; over two atoms that aren't bonded. 4 of the lowest paths were then tried in DFT. Each saddle has a negative curvature in DFT, and was followed down on both sides. A lower path, or another reaction altogether, may exist. Any barrier between the gas and the path's start wasn't searched for in DFT. Beside those counts, a second search from 31 new starts, with another learned potential, offered DFT two further paths. ", "zero_point_terms": "They are harmonic, from the vibrations of 13 atoms at and around the reacting bonds, with all the others held. DFT's are from central differences of 0.03 Å, which soften the turning of an X–H, so that a free H₂'s or HF's reads up to about 200i cm⁻¹. "}, "known_errors": ["This sort of step hasn't been checked against measurements. Where 17 saddles from the same search were set against experiments, mostly for small molecules on silicon and metals, r²SCAN+rVV10's energy from the gas was off by 0.38 eV on average (70% of their mean size), and too low in 16. These checks, and any counts of repeated searches, are from calculations in our DFT code, another code. The quickest 26 of 28 steps that were searched afresh in both codes had the same sort of outcome, though in one a search found only a part of the path. Their r²SCAN+rVV10 barriers and other energies differed by a mean 0.018 eV (under 2%), and by at most 0.05 eV but for two reaction energies (0.13 and 0.28 eV), whose searches probably found different products. The other 2 weren't compared.", "In a random 44 steps with a whole barrier, a harder search from another seed moved that by a mean 0.04 eV (3%), and lowered no highest saddle by over 0.05 eV, but in two it found only a barrier 0.3 or 0.5 eV (5 or 48%) higher. Of eight with a partial or stray path, it lowered one by 1.05 eV (75% of those barriers' mean). Of 11 with no barrier, it gave a saddle in one. ", "Energies are electronic ones, extrapolated to no smearing, with no zero-point, thermal or entropy terms and no spin–orbit coupling. They hold for this slab and coverage, and the slab's size wasn't varied for this case.", "A surface that earlier steps prepared may not be in its lowest form. "], "doubts": ["This is one patch of 1.1 nm² of one glass, whose sites differ from each other and from other patches'.", "Some of these results are doubtful; see the notes after them."], "reacting_bonds": {"mechanism_searched": "The molecule's Cl goes to Al. Its H is drawn towards O, but may end elsewhere.", "site_and_mechanism": "over two atoms that aren't bonded", "bonds_to_form": ["Al88–Cl102"], "bonds_to_break": ["Cl102–H103"], "pairs_that_the_search_drew_together": ["O90–H103"]}, "outcome": "Two saddles were found on the path. On the way other bonds change, and later change back (in intermediate 1, Al89–Cl102 formed). On its path the gas has already split at other atoms by intermediate 1, at -0.79 eV in r²SCAN+rVV10, and the way on to the named cation is uphill. ", "values": [{"quantity": "barrier", "definition": "The energy of saddle 2 less that of intermediate 1. It's the path's largest rise from a minimum to a later saddle. The barrier counts from intermediate 1, in which other bonds have already changed, and so is that of the way on from there.", "eV": {"r²SCAN+rVV10": 0.63, "HSE06-D3(BJ)": 0.66, "rev-vdW-DF2": 0.49, "RPBE": 0.66}, "agreement": "The slab's 3 methods with dispersion span 0.17 eV, or 27% of r²SCAN+rVV10's value.", "zero_point_term_to_add_eV": {"r²SCAN+rVV10": -0.04}}, {"quantity": "saddle's energy from the gas", "definition": "The energy of saddle 2 less that of the reactants apart. It's negative where the saddle lies below the gas's level.", "eV": {"r²SCAN+rVV10": -0.16, "HSE06-D3(BJ)": -0.16, "rev-vdW-DF2": -0.19, "RPBE": 0.37}, "agreement": "The slab's 3 methods with dispersion agree on the sign, and span 0.03 eV, or 19% of r²SCAN+rVV10's value. RPBE, without dispersion, has the opposite sign to r²SCAN+rVV10.", "zero_point_term_to_add_eV": {"r²SCAN+rVV10": 0.1}}, {"quantity": "reverse barrier", "definition": "The energy of saddle 1 less that of intermediate 1. It's the largest such rise on the way back from the path's end.", "eV": {"r²SCAN+rVV10": 0.47, "HSE06-D3(BJ)": 0.49, "rev-vdW-DF2": 0.4, "RPBE": 0.33}, "agreement": "The slab's 3 methods with dispersion span 0.09 eV, or 19% of r²SCAN+rVV10's value.", "zero_point_term_to_add_eV": {"r²SCAN+rVV10": -0.1}}, {"quantity": "adsorption energy", "definition": "The energy of the adsorbed complex less that of the reactants apart. It's negative where the gas binds, before it reacts. Only places near the reacting sites were searched.", "eV": {"r²SCAN+rVV10": -0.57, "HSE06-D3(BJ)": -0.56, "rev-vdW-DF2": -0.57, "RPBE": -0.14}, "agreement": "The slab's 3 methods with dispersion agree on the sign, and span 0.01 eV, or 2% of r²SCAN+rVV10's value. RPBE, without dispersion, has the same sign as r²SCAN+rVV10.", "zero_point_term_to_add_eV": {"r²SCAN+rVV10": 0.05}}, {"quantity": "reaction energy", "definition": "The energy of the path's end less that of the reactants apart. It's negative where the step releases energy. The product is the minimum in which this path ends, and may not be the lowest.", "eV": {"r²SCAN+rVV10": -0.27, "HSE06-D3(BJ)": -0.28, "rev-vdW-DF2": -0.28, "RPBE": 0.33}, "agreement": "The slab's 3 methods with dispersion agree on the sign, and span 0.01 eV, or 4% of r²SCAN+rVV10's value. RPBE, without dispersion, has the opposite sign to r²SCAN+rVV10.", "zero_point_term_to_add_eV": {"r²SCAN+rVV10": 0.15}}, {"quantity": "reaction energy to the lowest product found", "definition": "The energy of the same bond's splitting, to the lowest product of a separate search over sites and conformers, which a learned potential proposed and DFT relaxed. No path to that product is given. This case's series take this value. Its route or site: over two bonded atoms. In it O82 is bonded to H103, Al73 and Al88; Al88 is bonded to O71, O82, O61, Cl100 and Cl102; Cl102 is bonded to Al88; H103 is bonded to O82. The lowest product also has Al63–O77 formed, which its energy includes.", "eV": {"r²SCAN+rVV10": -0.98, "HSE06-D3(BJ)": -1.01, "rev-vdW-DF2": -0.87, "RPBE": -0.41}, "agreement": "The slab's 3 methods with dispersion agree on the sign, and span 0.14 eV, or 14% of r²SCAN+rVV10's value. RPBE, without dispersion, has the same sign as r²SCAN+rVV10."}], "rate_constants": {"about": "log₁₀ of rates in s⁻¹ over one saddle at one site, by harmonic transition-state theory. Each takes its method's energies, and r²SCAN+rVV10's quantum vibrations of the atoms that the zero-point terms cover, with those under 50 cm⁻¹ raised to that. The spread is that of the methods with dispersion. It isn't the whole error, since tunnelling, other paths, anharmonic motion and the other atoms' entropy are left out. None is given where a barrier is too low for the theory, or from a molecule that the method binds by under 3kT. They haven't been checked against measurements, and aren't rates of growth or etching.", "tables": [{"of": "From the gas over saddle 2. It's for a free site and an ideal gas at 1 Torr, and holds while adsorbed molecules mostly desorb again. None is given where they would mostly fill the site.", "rates": [{"celsius": 250, "log10_per_second": {"r²SCAN+rVV10": 1.9, "HSE06-D3(BJ)": 1.9, "rev-vdW-DF2": 2.2, "RPBE": -3.2}, "spread_in_decades": 0.3}, {"celsius": 600, "log10_per_second": {"r²SCAN+rVV10": 1.5, "HSE06-D3(BJ)": 1.5, "rev-vdW-DF2": 1.7, "RPBE": -1.5}, "spread_in_decades": 0.2}]}, {"of": "From intermediate 1 over saddle 2.", "rates": [{"celsius": 25, "log10_per_second": {"r²SCAN+rVV10": 2.2, "HSE06-D3(BJ)": 1.7, "rev-vdW-DF2": 4.4, "RPBE": 1.7}, "spread_in_decades": 2.7}, {"celsius": 250, "log10_per_second": {"r²SCAN+rVV10": 6.3, "HSE06-D3(BJ)": 6.0, "rev-vdW-DF2": 7.6, "RPBE": 6.0}, "spread_in_decades": 1.6}, {"celsius": 600, "log10_per_second": {"r²SCAN+rVV10": 8.5, "HSE06-D3(BJ)": 8.3, "rev-vdW-DF2": 9.2, "RPBE": null}, "spread_in_decades": 0.9}]}, {"of": "Backwards from intermediate 1 over saddle 1.", "rates": [{"celsius": 25, "log10_per_second": {"r²SCAN+rVV10": 7.0, "HSE06-D3(BJ)": 6.7, "rev-vdW-DF2": 8.2, "RPBE": 9.4}, "spread_in_decades": 1.5}, {"celsius": 250, "log10_per_second": {"r²SCAN+rVV10": 9.9, "HSE06-D3(BJ)": 9.7, "rev-vdW-DF2": 10.6, "RPBE": 11.2}, "spread_in_decades": 0.9}, {"celsius": 600, "log10_per_second": {"r²SCAN+rVV10": 11.5, "HSE06-D3(BJ)": 11.3, "rev-vdW-DF2": 11.9, "RPBE": 12.3}, "spread_in_decades": 0.6}]}]}, "states": {"about": "All of these are r²SCAN+rVV10's, unless a key names another method. An atom's number is its place in the cell, and a bonded neighbour is any atom within about 1.3 times the sum of the covalent radii, which at a saddle can be a mere contact. Energies count from the surface before the step, with any arriving gas far away. An imaginary wavenumber is from DFT's curvature along a direction that the optimiser's model gave, so its size is roughly a lower limit. Stiff vibrations are the harmonic ones above 1300 cm⁻¹, of the atoms around the reacting bonds alone. A slab's gap and edges are those of the whole thin slab at its k-points, surface states and underside included, so they aren't the material's own. Where a molecule has no bound empty level, its LUMO is a state of its box. The dipole is the whole cell's, and is positive where its positive end is on top. Bader's charges are from VASP's smooth valence density, in basins that critic2 found, and in tests lay up to 0.23 e from those of our DFT code (about 6% of Si's, and 10% of H's). ", "in_order": [{"state": "the surface before the step", "is": "a minimum", "stiff_vibrations_per_cm": [3809], "bonded_neighbours_Å": {"Al88": "O82 1.71, O61 1.79, O71 1.82, Cl100 2.11", "O90": "Al75 1.71, Al89 1.78, Al54 1.99"}, "bader_charges_e": {"Al88": 2.46, "O90": -1.64}, "gap_eV": {"r²SCAN+rVV10": 4.39, "HSE06-D3(BJ)": 5.37}, "band_edges_from_the_vacuum_eV": {"r²SCAN+rVV10": {"highest_filled": -7.49, "lowest_empty": -3.1}, "HSE06-D3(BJ)": {"highest_filled": -8.25, "lowest_empty": -2.89}}, "dipole_e_Å": -0.76}, {"state": "the arriving gas", "is": "a molecule of HCl", "lengths_Å": {"Cl102–H103": 1.28}, "stiff_vibrations_per_cm": [2979], "bonded_neighbours_Å": {"Cl102": "H103 1.28", "H103": "Cl102 1.28"}, "bader_charges_e": {"Cl102": -0.3, "H103": 0.3}, "homo_lumo_gap_eV": {"r²SCAN+rVV10": 7.79, "HSE06-D3(BJ)": 8.3}}, {"state": "the adsorbed complex", "is": "a minimum off the path, the lowest that was found with the gas whole, which may lie at another site", "energy_eV": -0.57, "lengths_Å": {"Cl102–H103": 1.33, "Cl102–Al75": 2.54, "H103–Cl100": 2.14}, "stiff_vibrations_per_cm": [2280, 3815], "bonded_neighbours_Å": {"Al75": "O90 1.72, O77 1.75, O79 1.78, O67 1.98, Cl102 2.54", "Cl100": "Al88 2.17", "Cl102": "H103 1.33, Al75 2.54", "H103": "Cl102 1.33"}, "bader_charges_e": {"Al75": 2.48, "Cl100": -0.78, "Cl102": -0.45, "H103": 0.41, "sum over the atoms from the gas": -0.04}, "gap_eV": {"r²SCAN+rVV10": 4.37, "HSE06-D3(BJ)": 5.45}, "dipole_e_Å": -0.52, "other_bonds_since_the_reactants": "Al63–O77 and Al75–Cl102 formed"}, {"state": "the path's start", "is": "a minimum", "energy_eV": -0.41, "lengths_Å": {"Al88–Cl102": 4.17, "Cl102–H103": 1.3, "O90–H103": 3.0}}, {"state": "saddle 1", "is": "a saddle", "energy_eV": -0.32, "lengths_Å": {"Al88–Cl102": 4.39, "Cl102–H103": 1.32, "O90–H103": 1.79}, "angles_deg": {"H103–Cl102–Al88": 53}, "stiff_vibrations_per_cm": [2449, 3720], "bonded_neighbours_Å": {"Al88": "O82 1.71, O61 1.79, O71 1.81, Cl100 2.11", "O90": "Al75 1.70, Al89 1.80, Al54 2.29", "Cl102": "H103 1.32", "H103": "Cl102 1.32"}, "bader_charges_e": {"Al88": 2.46, "O90": -1.61, "Cl102": -0.41, "H103": 0.39, "sum over the atoms from the gas": -0.02}, "gap_eV": {"r²SCAN+rVV10": 4.4, "HSE06-D3(BJ)": 5.4}, "dipole_e_Å": -0.88}, {"state": "intermediate 1", "is": "a minimum", "energy_eV": -0.79, "lengths_Å": {"Al88–Cl102": 4.38, "Cl102–H103": 2.26, "O90–H103": 0.98}, "stiff_vibrations_per_cm": [3536, 3564], "bonded_neighbours_Å": {"Al88": "O82 1.70, O71 1.78, O61 1.79, Cl100 2.11", "O90": "H103 0.98, Al75 1.73, Al89 1.97", "Cl102": "Al89 2.34", "H103": "O90 0.98"}, "bader_charges_e": {"Al88": 2.46, "O90": -1.54, "Cl102": -0.8, "H103": 0.7, "sum over the atoms from the gas": -0.11}, "gap_eV": {"r²SCAN+rVV10": 3.91, "HSE06-D3(BJ)": 4.8}, "dipole_e_Å": -1.14, "other_bonds_since_the_reactants": "Al63–O77 and Al89–Cl102 formed, and Al54–O90 parted"}, {"state": "saddle 2", "is": "a saddle", "energy_eV": -0.16, "lengths_Å": {"Al88–Cl102": 2.87, "Cl102–H103": 1.78, "O90–H103": 1.06}, "angles_deg": {"H103–Cl102–Al88": 84}, "stiff_vibrations_per_cm": [2163, 3257], "bonded_neighbours_Å": {"Al88": "O82 1.77, O61 1.79, O71 1.83, Cl100 2.17", "O90": "H103 1.06, Al75 1.75, Al89 1.89", "Cl102": "none", "H103": "O90 1.06"}, "bader_charges_e": {"Al88": 2.47, "O90": -1.55, "Cl102": -0.72, "H103": 0.63, "sum over the atoms from the gas": -0.1}, "gap_eV": {"r²SCAN+rVV10": 4.09, "HSE06-D3(BJ)": 4.94}, "dipole_e_Å": -0.9, "other_bonds_since_the_reactants": "Al58–O82 and Al63–O77 formed, and Al54–O90 parted"}, {"state": "the path's end", "is": "a minimum", "energy_eV": -0.27, "lengths_Å": {"Al88–Cl102": 2.33, "Cl102–H103": 2.07, "O90–H103": 1.0}, "stiff_vibrations_per_cm": [3011, 3724], "bonded_neighbours_Å": {"Al88": "O82 1.80, O61 1.81, O71 1.87, Cl100 2.31, Cl102 2.33", "O90": "H103 1.00, Al75 1.78, Al89 1.92", "Cl102": "Al88 2.33", "H103": "O90 1.00"}, "bader_charges_e": {"Al88": 2.47, "O90": -1.54, "Cl102": -0.79, "H103": 0.67, "sum over the atoms from the gas": -0.13}, "gap_eV": {"r²SCAN+rVV10": 3.94, "HSE06-D3(BJ)": 4.99}, "dipole_e_Å": -0.54, "other_bonds_since_the_reactants": "Al58–O82, Al63–O77 and Al73–Cl100 formed, and Al54–O90 parted"}]}, "structures": {"about": "Positions in Å of the reacting groups and the atoms that hold them, with the vacuum along +z. The minima and saddles are r²SCAN+rVV10's. The slab is periodic in its plane, so two bonded atoms may be printed a cell apart.", "the path's start": "Al54 -0.46 4.65 13.88; O61 0.72 5.58 14.83; O71 -1.54 6.90 15.95; Al75 -1.63 2.65 14.88; O82 1.16 8.13 15.52; Al88 0.25 6.80 16.04; Al89 -2.70 5.67 15.07; O90 -1.64 4.27 15.42; Cl100 0.54 6.09 18.04; Cl102 -3.03 5.33 18.16; H103 -1.73 5.40 18.20", "saddle 1": "Al54 -0.39 4.66 13.82; O61 0.71 5.55 14.86; O71 -1.56 6.80 16.05; Al75 -1.64 2.65 14.87; O82 1.03 8.16 15.25; Al88 0.25 6.85 16.00; Al89 -2.71 5.63 15.08; O90 -1.77 4.19 15.59; Cl100 0.88 6.41 17.97; Cl102 -3.12 5.02 18.14; H103 -2.31 4.43 17.27", "saddle 2": "Al54 -0.19 4.77 13.68; O61 0.77 5.57 14.89; O71 -1.56 6.72 16.15; Al75 -1.65 2.72 14.83; O82 0.72 8.19 14.78; Al88 0.24 6.93 15.93; Al89 -2.71 5.64 15.10; O90 -2.02 4.07 15.87; Cl100 1.76 7.57 17.35; Cl102 -0.26 4.92 17.92; H103 -1.35 4.26 16.68", "the path's end": "Al54 -0.17 4.78 13.66; O61 0.78 5.58 14.89; O71 -1.60 6.84 16.02; Al75 -1.65 2.74 14.83; O82 0.66 8.17 14.81; Al88 0.27 6.89 16.02; Al89 -2.72 5.68 15.06; O90 -1.97 4.12 15.90; Cl100 2.03 7.88 17.16; Cl102 0.03 5.41 17.80; H103 -1.29 4.36 16.59"}, "notes_on_the_results": {"doubts": ["DFT also followed a path whose top lies 0.19 eV lower. It was passed over for a side reaction or for its product, so there may be an easier way."]}, "run_times": ["search for the lowest product with the learned potential PET-MAD and D3(BJ), 2 runs (101 to 103 atoms): 277 to 493 s each on 16 vCPUs (AMD EPYC, Intel Xeon).", "r²SCAN+rVV10 relaxation in VASP, with the learned potential PET-MAD choosing the steps, 10 runs (99 to 103 atoms): 212 to 770 s each on 32 vCPUs (AMD EPYC, Intel Xeon).", "r²SCAN+rVV10 single point in VASP, after a rough start in RPBE, 22 runs (99 to 103 atoms): 166 to 486 s each on 32 vCPUs (AMD EPYC, Intel Xeon).", "r²SCAN+rVV10 relaxation of a molecule in VASP, with the learned potential PET-MAD choosing the steps (2 atoms): 57 s on 8 vCPUs (AMD EPYC).", "r²SCAN+rVV10 single point of a molecule in VASP, after a rough start in RPBE (2 atoms): 91 s on 8 vCPUs (AMD EPYC).", "relaxations with the learned potential PET-MAD and D3(BJ) (101 atoms): 431 s on 8 vCPUs (AMD EPYC).", "search for the step's paths with the learned potential PET-MAD and D3(BJ) (103 atoms): 6,506 s on 16 vCPUs (AMD EPYC).", "starts for a second search with the learned potential PET-MAD and D3(BJ) (103 atoms): 416 s on 8 vCPUs (AMD EPYC).", "searches for saddles and their ends with a learned potential, and not DFT (103 atoms): 46 s on one shared H100.", "single points on a second search's paths with the learned potential PET-MAD and D3(BJ) (103 atoms): 129 s on 4 vCPUs (Intel Xeon).", "r²SCAN+rVV10 search for saddles and their ends in VASP, with the learned potential PET-MAD choosing the steps, 2 runs (103 atoms): 2,885 to 11,695 s each on 32 vCPUs (AMD EPYC, Intel Xeon).", "rev-vdW-DF2 single point in VASP, after a rough start in RPBE, 11 runs (101 to 103 atoms): 117 to 343 s each on 16 vCPUs (AMD EPYC, Intel Xeon).", "RPBE single point in VASP, after a rough start in RPBE, 11 runs (101 to 103 atoms): 94 to 426 s each on 16 vCPUs (AMD EPYC, Intel Xeon).", "HSE06-D3(BJ) single point in VASP, after a rough start in RPBE, 11 runs (101 to 103 atoms): 199 to 579 s each on 32 vCPUs (AMD EPYC, Intel Xeon).", "rev-vdW-DF2 single point of a molecule in VASP, after a rough start in RPBE (2 atoms): 48 s on 8 vCPUs (AMD EPYC).", "RPBE single point of a molecule in VASP, after a rough start in RPBE (2 atoms): 26 s on 8 vCPUs (AMD EPYC).", "HSE06-D3(BJ) single point of a molecule in VASP, after a rough start in RPBE (2 atoms): 37 s on 8 vCPUs (AMD EPYC).", "r²SCAN+rVV10 force constants by finite differences in VASP, 14 runs (101 to 103 atoms): 1,942 to 7,241 s each on 32 vCPUs (AMD EPYC, Intel Xeon).", "r²SCAN+rVV10 force constants by finite differences in VASP (2 atoms): 359 s on 8 vCPUs (AMD EPYC).", "r²SCAN+rVV10 search for a saddle and its ends in VASP, with the learned potential PET-MAD choosing the steps, 2 runs (103 atoms): 1,616 to 2,025 s each on 32 vCPUs (AMD EPYC, Intel Xeon)."]}